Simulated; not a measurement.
{"title": "SiH₂ leaving (*Si)SiH₃, on Si₀.₅Ge₀.₅(100)-(2×1), with one H on each dimer atom (after 2 H₂), at site 2", "sort": "elimination of a divalent product", "process": "chemical etching, by neutral molecules or atoms in a vacuum, with no ions, light or solvent", "equation": "(*Si)SiH₃ → *SiH + SiH₂(g)", "notation": "A star marks an atom that is bound to the rest of the solid, a dot a dangling bond, and (g) one molecule or atom in the gas.", "surface": "Si₀.₅Ge₀.₅(100)-(2×1), with one H on each dimer atom. The surface had already been through (*Ge)(*GeH)(*Si)SiH + H₂(g) → (*Ge)(*Si)SiH₂ + *GeH₂. Then came (*Ge)(*Si)SiH₂ + H₂(g) → (*Si)SiH₃ + *GeH. Each earlier step gave the lowest such product that a search found, whatever its barrier.", "series": [{"series": "A surface atom hands back one end group and leaves with two (the atom's end groups: H₃; the atom's bonds to the solid: 1; the earlier steps: 2 × H₂; the group that moves: H)", "what_changes": "the surface and its site", "here": "Si₀.₅Ge₀.₅(100)-(2×1), with one H on each dimer atom; site 2; (*Si)SiH₃"}], "method": {"slab": "The slab was cut from the bulk crystal, with 7 atomic layers and an H-capped back. The lowest 2 layers and their H are held. For this record DFT relaxed all but the 32 held atoms of the slab's 84 (Ge₂₈Si₂₈H₂₈), in a periodic cell of 11.07 by 11.07 Å at 90° (1.22 nm²) that is 25 Å high. The cell's sides and the held atoms' places were set beforehand, with our DFT code, another plane-wave PAW code.", "dft": "Plane-wave PAW DFT in VASP 6.6.1, with a cutoff of 500 eV, a 2×2 mesh of k-points shifted from Γ by 0.5 and 0.5 of a step, Gaussian smearing of 0.01 eV and a dipole correction. Each gas is one molecule in a box, at the same cutoff. The PAW datasets are VASP's Ge_GW, H_GW and Si, whose projectors are applied in real space on slabs. Structures were converged on r²SCAN+rVV10's own forces, to 0.03 eV/Å unless a doubt says otherwise, by our optimiser, in which a learned potential only chooses the next point. Each energy is then a single point from a fresh start, with its total moment held at a whole number. Where a closed shell on a slab had orbitals that polarise easily, or a narrow gap, a start with opposed moments was tried too, and a triplet if that won, if the gap was narrow or, in r²SCAN+rVV10, if one atom had filled and empty levels close together. A molecule with a small gap was tried at other total moments. Other methods began from r²SCAN+rVV10's moments, and on a slab kept an open shell's total. The lowest state is given, and that search can miss a lower one. The values in HSE06-D3(BJ), rev-vdW-DF2 and RPBE are such single points on r²SCAN+rVV10's structures, and not those methods' own minima or saddles. RPBE has no dispersion term, so can put a state that dispersion binds, as it does a large adsorbed molecule, far too high. Short launches in RPBE start each run, seed its spins, and print the charges of r²SCAN+rVV10's orbitals, which they then hold still. Their energies and forces, of which VASP can warn, aren't used. HSE06's exact exchange is on VASP's coarser grid (PRECFOCK = Fast), which by an estimate puts about 1% of such cases off by 0.02 to 0.05 eV, or over 10% of a small value.", "search": "Paths were searched with the potential PET-MAD (PET-MAD-S 1.6, learned from r²SCAN without spin), with D3(BJ) added. From 3 choices of reacting atoms it relaxed 303 poses with the bonds half made, tried to climb from 26 of them to saddles, and drove the bonds from 30 other starts, and found 7 paths, repeats included. 2 of the lowest paths were then tried in DFT. The record gives the lowest, preferring those without side reactions. Each saddle has a negative curvature in DFT, and was followed down on both sides. A lower path, or another reaction altogether, may exist. Beside those counts, a second search from 31 new starts, with another learned potential, offered DFT one further path. The path that is given came from it. The lowest product was also sought by a second search, from new starts.", "clusters": "A value “on a cluster” is the slab's in HSE06-D3(BJ), plus the named method's less HSE06-D3(BJ)'s on H12GeSi4, which is cut from each structure around the reacting atoms, with H on its 8 cut bonds. A gas is its own cluster. Those runs are PySCF's, all-electron and scalar-relativistic (X2C), with density fitting and no counterpoise correction. The functionals are in x2c-TZVPPall with added diffuse functions, and the VV10 and rVV10 terms are evaluated on densities that were converged without them. CCSD(T) is on restricted Hartree–Fock orbitals in x2c-TZVPPall, with a frozen core, and without the empty natural orbitals that MP2 and HSE06 hardly fill. MP2 adds those orbitals and the step to x2c-QZVPPall with diffuse functions, without extrapolating. Whatever the cluster leaves out, such as most of a molecule's binding by dispersion, stays the hybrid's. As a test of the cut, the change from r²SCAN+rVV10 to HSE06-D3(BJ) in the reaction energy differs by 0.12 eV between cluster and slab, or 4% of that value. In six steps of deposition, ωB97M-V's values on a cluster lay a mean 0.07 eV (6%) from its values on the whole slab in our DFT code, mostly binding more, and 0.19 eV (25%) for one adsorption.", "zero_point_terms": "They are harmonic, from the vibrations of 9 atoms at and around the reacting bonds, with all the others held. DFT's are from central differences of 0.03 Å, which soften the turning of an X–H, so that a free H₂'s or HF's reads up to about 200i cm⁻¹. "}, "known_errors": ["Against seven measured activation energies of eliminations from silanes, halodisilanes and germanes in the gas, r²SCAN+rVV10 with zero-point terms was off by 0.18 eV on average (8%), and missed our mark on the changes between like reactions (0.28 eV off, or about 100% of their mean size). On those molecules ωB97M-V (7%) and CCSD(T) (5%) met our marks. Taking SiF₂, SiCl₂, GeCl₂ or GeBr₂ out of a whole dimer on a perfect (100) terrace needed about twice the energy that their measured desorption temperatures imply (2.1 eV or 93% more, for an assumed prefactor of 10¹⁴ per second), which missed our mark, so a real face probably loses them by another route. These checks, and any counts of repeated searches, are from calculations in our DFT code, another code. The quickest 26 of 28 steps that were searched afresh in both codes had the same sort of outcome, though in one a search found only a part of the path. Their r²SCAN+rVV10 barriers and other energies differed by a mean 0.018 eV (under 2%), and by at most 0.05 eV but for two reaction energies (0.13 and 0.28 eV), whose searches probably found different products. The other 2 weren't compared.", "In a random 44 steps with a whole barrier, a harder search from another seed moved that by a mean 0.04 eV (3%), and lowered no highest saddle by over 0.05 eV, but in two it found only a barrier 0.3 or 0.5 eV (5 or 48%) higher. Of eight with a partial or stray path, it lowered one by 1.05 eV (75% of those barriers' mean). Of 11 with no barrier, it gave a saddle in one. ", "Energies are electronic ones, extrapolated to no smearing, with no zero-point, thermal or entropy terms and no spin–orbit coupling. They hold for this slab and coverage, and the slab's size wasn't varied for this case.", "A surface that earlier steps prepared may not be in its lowest form. ", "The earlier steps leave the group in a pit, where its neighbours' new atoms can press on it, and its leaving relieves that strain. "], "doubts": ["The alloy is one random arrangement, with each layer half Ge and every dimer Si–Ge, whereas Ge gathers at a real face."], "reacting_bonds": {"mechanism_searched": "The reacting Si atom hands H to the Si atom below it, and leaves.", "site_and_mechanism": "directly", "bonds_to_form": ["Si42–H83"], "bonds_to_break": ["Si49–H83", "Si49–Si42"]}, "outcome": "One saddle was found on the path. After that the new bonds are made, but what leaves had to be dragged off, and fell back when it was let go, so the path's end is no minimum. The path's end lies 0.80 eV above the saddle, so the whole step needs more than its barrier. The step's largest rise is from the surface before the step to the products apart.", "values": [{"quantity": "barrier, for a part of the step", "definition": "The energy of the saddle less that of the surface before the step.", "eV": {"r²SCAN+rVV10": 1.7, "CCSD(T) on a cluster": 1.86, "HSE06-D3(BJ)": 1.75, "rev-vdW-DF2": 1.59, "RPBE": 1.56, "ωB97M-V on a cluster": 1.79}, "agreement": "The slab's 3 methods with dispersion span 0.16 eV, or 9% of r²SCAN+rVV10's value.", "zero_point_term_to_add_eV": {"r²SCAN+rVV10": -0.08}}, {"quantity": "largest rise", "definition": "Each method's own largest rise from one state to a later one, between the reactants and the products, among the states that it calculated. In r²SCAN+rVV10 it's from the surface before the step to the products apart.", "eV": {"r²SCAN+rVV10": 2.77, "CCSD(T) on a cluster": 2.6, "HSE06-D3(BJ)": 2.85, "rev-vdW-DF2": 2.56, "RPBE": 1.97, "ωB97M-V on a cluster": 2.54}, "agreement": "The slab's 3 methods with dispersion span 0.29 eV, or 10% of r²SCAN+rVV10's value.", "zero_point_term_to_add_eV": {"r²SCAN+rVV10": -0.17}}, {"quantity": "reaction energy", "definition": "The energy of the products apart less that of the surface before the step. It's negative where the step releases energy. The surface after was relaxed from this path's end, and may not be in its lowest form.", "eV": {"r²SCAN+rVV10": 2.77, "CCSD(T) on a cluster": 2.6, "HSE06-D3(BJ)": 2.85, "rev-vdW-DF2": 2.56, "RPBE": 1.97, "ωB97M-V on a cluster": 2.54}, "agreement": "The slab's 3 methods with dispersion agree on the sign, and span 0.29 eV, or 10% of r²SCAN+rVV10's value. RPBE, without dispersion, has the same sign as r²SCAN+rVV10.", "zero_point_term_to_add_eV": {"r²SCAN+rVV10": -0.17}}], "notes": ["Where two minima follow each other on the path, the saddle between them wasn't located. They can differ in conformation or in bonding.", "A separate search over sites and conformers found no product of this equation alone that lies more than 0.05 eV below this path's.", "No rate is given, since the barrier or the vibrations that were calculated don't support one."], "states": {"about": "All of these are r²SCAN+rVV10's, unless a key names another method. An atom's number is its place in the cell, and a bonded neighbour is any atom within about 1.3 times the sum of the covalent radii, which at a saddle can be a mere contact. Energies count from the surface before the step, with any arriving gas far away. An imaginary wavenumber is from DFT's curvature along a direction that the optimiser's model gave, so its size is roughly a lower limit. Stiff vibrations are the harmonic ones above 1300 cm⁻¹, of the atoms around the reacting bonds alone. A slab's gap and edges are those of the whole thin slab at its k-points, surface states and underside included, so they aren't the material's own. Those points omit Γ, so they can overstate even the slab's gap, and serve only to compare states. Where a molecule has no bound empty level, its LUMO is a state of its box. The dipole is the whole cell's, and is positive where its positive end is on top. Bader's charges are left out where their basins were doubtful, and on a slab with covalent bonds between like atoms, where their signs can mislead. Hirshfeld's are on another scale, and are usually several times smaller. ", "in_order": [{"state": "the surface before the step", "is": "a minimum", "energy_eV": 0.0, "lengths_Å": {"Si42–H83": 3.27, "Si49–H83": 1.48, "Si49–Si42": 2.35}, "stiff_vibrations_per_cm": [2084, 2155, 2194, 2209], "bonded_neighbours_Å": {"Si42": "Si49 2.35, Si34 2.37, Si37 2.39, Ge50 2.41", "Si49": "H83 1.48, H81 1.48, H73 1.49, Si42 2.35", "H83": "Si49 1.48"}, "hirshfeld_charges_e": {"Si42": 0.01, "Si49": 0.18, "H83": -0.08}, "gap_eV": {"r²SCAN+rVV10": 1.8, "HSE06-D3(BJ)": 2.2}, "band_edges_from_the_vacuum_eV": {"r²SCAN+rVV10": {"highest_filled": -5.1, "lowest_empty": -3.3}, "HSE06-D3(BJ)": {"highest_filled": -5.29, "lowest_empty": -3.09}}, "dipole_e_Å": -0.02}, {"state": "the path's start", "is": "a minimum", "energy_eV": 0.0, "lengths_Å": {"Si42–H83": 3.26, "Si49–H83": 1.48, "Si49–Si42": 2.35}}, {"state": "the saddle", "is": "a saddle", "energy_eV": 1.7, "lengths_Å": {"Si42–H83": 1.72, "Si49–H83": 1.68, "Si49–Si42": 2.4}, "angles_deg": {"Si49–H83–Si42": 90, "Si49–Si42–H83": 45}, "stiff_vibrations_per_cm": [1470, 2106, 2127, 2156], "bonded_neighbours_Å": {"Si42": "H83 1.72, Si34 2.38, Si49 2.40, Si37 2.45, Ge50 2.40", "Si49": "H81 1.50, H73 1.50, H83 1.68, Si42 2.40", "H83": "Si49 1.68, Si42 1.72"}, "hirshfeld_charges_e": {"Si42": 0.07, "Si49": 0.12, "H83": -0.04}, "gap_eV": {"r²SCAN+rVV10": 1.82, "HSE06-D3(BJ)": 2.21}, "dipole_e_Å": -0.02}, {"state": "intermediate 1", "is": "a minimum", "energy_eV": 1.67, "lengths_Å": {"Si42–H83": 1.61, "Si49–H83": 1.76, "Si49–Si42": 2.48}}, {"state": "the path's end", "is": "no minimum, but the point to which the atoms were dragged", "energy_eV": 2.5, "lengths_Å": {"Si42–H83": 1.49, "Si49–H83": 3.18, "Si49–Si42": 4.15}}, {"state": "the surface after the step", "is": "a minimum", "lengths_Å": {"Si42–H83": 1.49}, "stiff_vibrations_per_cm": [2093, 2181], "bonded_neighbours_Å": {"Si42": "H83 1.49, Si37 2.35, Si34 2.37, Ge50 2.39", "H83": "Si42 1.49"}, "hirshfeld_charges_e": {"Si42": 0.06, "H83": -0.07}, "gap_eV": {"r²SCAN+rVV10": 1.83, "HSE06-D3(BJ)": 2.23}, "band_edges_from_the_vacuum_eV": {"r²SCAN+rVV10": {"highest_filled": -5.07, "lowest_empty": -3.24}, "HSE06-D3(BJ)": {"highest_filled": -5.29, "lowest_empty": -3.07}}, "dipole_e_Å": 0.01}, {"state": "the leaving gas", "is": "a molecule of SiH₂", "stiff_vibrations_per_cm": [2036, 2041], "bonded_neighbours_Å": {"Si49": "H81 1.52, H73 1.52"}, "hirshfeld_charges_e": {"Si49": 0.22}, "homo_lumo_gap_eV": {"r²SCAN+rVV10": 2.23, "HSE06-D3(BJ)": 3.01}}]}, "structures": {"about": "Positions in Å of the reacting groups and the atoms that hold them, with the vacuum along +z. The minima and saddles are r²SCAN+rVV10's. The slab is periodic in its plane, so two bonded atoms may be printed a cell apart.", "the path's start": "Si34 5.57 8.38 12.61; Si37 8.17 5.50 12.52; Si42 6.97 7.00 13.93; Si49 5.63 6.74 15.85; Ge50 8.88 7.85 15.12; H73 4.17 6.58 15.60; H81 5.80 8.07 16.50; H83 6.10 5.70 16.79", "the saddle": "Si34 5.54 8.36 12.61; Si37 8.18 5.53 12.54; Si42 7.00 7.10 14.01; Si49 5.78 7.10 16.08; Ge50 8.96 7.88 15.17; H73 4.64 6.16 16.29; H81 6.73 6.80 17.20; H83 6.58 5.91 15.18", "the surface after the step": "Si34 5.54 8.34 12.62; Si37 8.25 5.52 12.42; Si42 7.03 6.95 13.84; Ge50 8.83 7.82 15.14; H83 6.23 6.12 14.78"}, "run_times": ["search for the lowest product with the learned potential PET-MAD and D3(BJ), 3 runs (82 to 84 atoms): 152 to 180 s each on 16 vCPUs (AMD EPYC).", "relaxations with the learned potential PET-MAD and D3(BJ) (84 atoms): 135 s on 8 vCPUs (AMD EPYC).", "search for the step's paths with the learned potential PET-MAD and D3(BJ), 2 runs (84 atoms): 1,135 to 4,903 s each on 16 vCPUs (AMD EPYC, Intel Xeon).", "starts for a second search with the learned potential PET-MAD and D3(BJ), 2 runs (84 atoms): 271 to 335 s each on 8 vCPUs (AMD EPYC).", "searches for saddles and their ends with a learned potential, and not DFT, 2 runs (84 atoms): 28 to 51 s each on one shared H100.", "single points on a second search's paths with the learned potential PET-MAD and D3(BJ), 2 runs (84 atoms): 22 to 32 s each on 4 vCPUs (AMD EPYC, Intel Xeon).", "first guesses at the step's saddles with the learned potential PET-MAD and D3(BJ) (84 atoms): 218 s on 16 vCPUs (Intel Xeon).", "relaxations with a learned potential, and not DFT (81 atoms): 11 s on one shared H100.", "checks of the proposed structures with the learned potential PET-MAD and D3(BJ) (84 atoms): 33 s on 8 vCPUs (AMD EPYC).", "single points of a molecule or a capped cluster in HSE06-D3(BJ), ωB97M-V, r²SCAN+rVV10, in a triple-zeta basis, in PySCF, 4 runs (3 to 17 atoms): 11 to 92 s each on 8 vCPUs (AMD EPYC, Intel Xeon).", "CCSD(T) of a molecule or a capped cluster in a triple-zeta basis, with MP2 in a quadruple-zeta one, in PySCF, 4 runs (3 to 17 atoms): 9 to 286 s each on 8 vCPUs (AMD EPYC, Intel Xeon)."]}